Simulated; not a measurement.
{"formula": "BaSm2CuO5", "space_group": "Pnma", "property": "formation and cohesive energy", "units": {"formation energy": "eV per atom"}, "notes": ["The measured volume is a single paper's, mostly at room temperature, and other papers' can differ from it by 1 or 2%.", "These energies are for 0 K, without zero-point motion, and without spin–orbit coupling unless their method names it.", "The starting structure is a measured one from the Crystallography Open Database, with 36 atoms in the primitive cell.", "Our PAW files hold the 4f electrons of Sm in the core, as those of a trivalent ion, so its 4f moments and levels are left out unless a method treats that shell by name.", "Each ground state has the lowest of a few collinear magnetic orders, which needn't be the real crystal's.", "A method without structure_from relaxed the crystal itself. Its time sums all of its runs on this crystal, with any search of magnetic orders. A method with structure_from starts from that ground state, whose runs its time leaves out, and so does one with relaxed_again_from, which then relaxes the crystal by its own method. Runs on elements and free atoms, which many crystals share, are mostly left out too. Machines differ, so like runs' times can differ severalfold. K-points are counted before symmetry."], "calculated": {"the local density approximation": [{"method": "LDA", "program": "dft", "notes": ["Its PAW files were made for PBE, and in tests two programs' LDA formation energies typically differed by 0.01 eV per atom, and by 0.02 in oxides."], "values": {"formation energy": -2.949}, "volume_above_measured_percent": -5.1, "magnetic_order": "antiferromagnetic", "vCPU_hours": 10, "longest_run": "LDA relaxation (36 atoms, 105 k-points, spin-polarised, 8 steps): 6.7 min on 16 vCPUs (Intel Xeon)"}], "GGAs": [{"method": "BLYP", "program": "dft", "values": {"formation energy": -2.72}, "volume_above_measured_percent": 7.3, "magnetic_order": "antiferromagnetic", "vCPU_hours": 7.6, "longest_run": "BLYP single point with band energies (72 atoms, 45 k-points, bands at 48 k-points, spin-polarised): 9.3 min on 16 vCPUs (AMD EPYC)"}, {"method": "PBE", "program": "dft", "values": {"formation energy": -2.605}, "volume_above_measured_percent": 2.7, "magnetic_order": "antiferromagnetic", "vCPU_hours": 8.4, "longest_run": "PBE single point with band energies (72 atoms, 45 k-points, bands at 48 k-points, spin-polarised): 9.6 min on 16 vCPUs (AMD EPYC)"}, {"method": "PBEsol", "program": "dft", "values": {"formation energy": -2.699}, "volume_above_measured_percent": -2.0, "magnetic_order": "antiferromagnetic", "vCPU_hours": 9.8, "longest_run": "PBEsol single point with band energies (72 atoms, 48 k-points, bands at 47 k-points, spin-polarised): 11 min on 16 vCPUs (AMD EPYC)"}, {"method": "revPBE", "program": "dft", "values": {"formation energy": -2.455}, "volume_above_measured_percent": 5.3, "magnetic_order": "antiferromagnetic", "vCPU_hours": 6.5, "longest_run": "revPBE single point with band energies (72 atoms, 45 k-points, bands at 71 k-points, spin-polarised): 5.5 min on 16 vCPUs (AMD EPYC)"}, {"method": "RPBE", "program": "dft", "values": {"formation energy": -2.44}, "volume_above_measured_percent": 6.4, "magnetic_order": "antiferromagnetic", "vCPU_hours": 7.4, "longest_run": "RPBE single point with band energies (72 atoms, 45 k-points, bands at 48 k-points, spin-polarised): 8.5 min on 16 vCPUs (Intel Xeon)"}], "GGAs with dispersion forces": [{"method": "PBE+D3", "program": "dft", "values": {"formation energy": -2.686}, "volume_above_measured_percent": 0.1, "magnetic_order": "antiferromagnetic", "vCPU_hours": 7.5, "longest_run": "PBE+D3 single point with band energies (72 atoms, 45 k-points, bands at 48 k-points, spin-polarised): 8.1 min on 16 vCPUs (Intel Xeon)"}, {"method": "revPBE+D3", "program": "dft", "values": {"formation energy": -2.604}, "volume_above_measured_percent": 0.3, "magnetic_order": "antiferromagnetic", "vCPU_hours": 6.4, "longest_run": "revPBE+D3 single point with band energies (72 atoms, 45 k-points, bands at 72 k-points, spin-polarised): 4.9 min on 16 vCPUs (AMD EPYC)"}], "hybrid functionals": [{"method": "B3LYP", "program": "dft", "values": {"formation energy": -2.888}, "volume_above_measured_percent": 3.9, "magnetic_order": "antiferromagnetic", "vCPU_hours": 56, "longest_run": "B3LYP relaxation (36 atoms, 18 k-points, spin-polarised, 8 steps): 28 min on 32 vCPUs (AMD EPYC)"}, {"method": "HSE06+D3", "program": "dft", "values": {"formation energy": -2.86}, "volume_above_measured_percent": -3.3, "magnetic_order": "antiferromagnetic", "vCPU_hours": 56, "longest_run": "HSE06+D3 relaxation (36 atoms, 18 k-points, spin-polarised, 7 steps): 26 min on 32 vCPUs (AMD EPYC)"}, {"method": "HSEsol", "program": "dft", "values": {"formation energy": -2.843}, "volume_above_measured_percent": -3.0, "magnetic_order": "antiferromagnetic", "vCPU_hours": 63, "longest_run": "HSEsol relaxation (36 atoms, 18 k-points, spin-polarised, 7 steps): 50 min on 32 vCPUs (Intel Xeon)"}, {"method": "r²SCAN0", "program": "dft", "values": {"formation energy": -2.985}, "volume_above_measured_percent": -1.1, "magnetic_order": "antiferromagnetic", "vCPU_hours": 58, "longest_run": "r²SCAN0 relaxation (36 atoms, 18 k-points, spin-polarised, 6 steps): 36 min on 32 vCPUs (Intel Xeon)"}]}}